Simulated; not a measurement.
{"formula": "ScCr2GeS6", "space_group": "R3", "property": "band gap", "method": {"name": "HSE06, without phonons or spin–orbit coupling", "program": "dft", "known_error": "In our tests HSE06 left no gap in two magnets that are measured to have one of about 1 eV or more."}, "notes": ["The calculation keeps the crystal's symmetry, so it could miss a gap that needs orbitals or charges to order, or atoms to pair.", "The remaining notes are on the crystal's structure and ground state.", "Without a U, r²SCAN can turn an insulating sulfide or selenide with moments into a metal, as r²SCAN did GaV₄S₈ in our tests, though most such metals had no gap in HSE06 either.", "r²SCAN can give a metal moments that are too large, or that the real one lacks, and can choose the wrong order."], "values": {"band_gap_eV": 0.0}, "structure": {"cell": {"a": 6.211, "c": 16.659}, "sites": [["Sc", "3a", 0, 0, 0], ["Cr", "3a", 0, 0, 0.1944], ["Cr", "3a", 0, 0, 0.697], ["Ge", "3a", 0, 0, 0.5017], ["S", "9b", 0.0353, 0.3487, 0.7696], ["S", "9b", 0.044, 0.6922, 0.2666]], "relaxed_in": "r²SCAN", "starting_structure": "a calculated one from the Alexandria database"}, "ground_state": {"method": "r²SCAN", "program": "dft", "energy_above_hull_meV_per_atom": 116, "band_gap_eV": 0.0, "magnetic_order": "ferromagnetic"}, "notes_on_the_results": {"notes": ["The bands touch, cross or nearly do, so any gap is under 0.05 eV.", "The band edges aren't followed once the gap has closed, so how far the bands overlap or have crossed is unknown.", "It isn't counted as a half-metal in HSE06: the majority spin has a gap of 1.56 eV, but the Fermi level lies at or beyond its upper edge."]}, "run_times": {"this_property": ["HSE06 single point with band energies, 2 runs (10 atoms, 98 k-points, bands at 3 k-points, spin-polarised): 65 s to 1.8 min each on 16 vCPUs.", "PBEsol+U single point, 6 runs (10 atoms, 16 k-points, spin-polarised): 6 to 11 s each on 4 vCPUs, summing to 54 s.", "PBEsol+U search for the lowest filling of the orbitals (10 atoms, 16 k-points, spin-polarised, light settings): 23 s on 4 vCPUs (Intel Xeon).", "Together these used 51 vCPU-minutes."]}}